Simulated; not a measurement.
{"formula": "Ba2DySbO6", "space_group": "Fm-3m", "property": "point defect", "of": {"defect": "Si on Sb's site"}, "method": {"name": "r²SCAN supercell at one k-point, searched from several starting structures in PBEsol, relaxed in VASP, given its energies by single points in our DFT code, corrected for its size, and set against HSE06's band edges", "program": "VASP 6.6.1 for the supercells' structures, with our DFT code for their energies, our DFT code for the band edges and the permittivity, and pydefect 0.10.1 for the correction", "known_error": "Twenty-four acceptors' levels were 0.26 eV from measured ones on average, and mostly too deep, and localised holes were up to 0.8 eV too deep; formation energies were 0.5 eV off for Schottky and Frenkel pairs, nearly all in halides, and a like calculation of neutral oxygen vacancies was 0.8 eV off. All those tests but the oxygen vacancies' had VASP's energies for the supercells, and not our DFT code's. The cells weren't relaxed again in our DFT code, which would usually change the energies only slightly. A capture's relaxation and emission peak are more sensitive to that."}, "notes": ["Each charge's spin was chosen at a k-point that splits degenerate levels, and in PBEsol unless another came close there, so a higher one may be the true one. Only the nearest neighbours are listed, so longer bonds may be left out. HSE06 often makes so wide a gap too narrow, by a few tenths of an eV or, in the widest, by over 2 eV, so levels may lie further from one edge or both than is given, and one just inside the true gap may be missed. The edges' error also passes into the formation energies of charged states, and of those with a shallow or localised carrier.", "The remaining notes are on the crystal's structure and ground state.", "Dy is calculated as trivalent, with its 4f electrons held in the core, so their moment and levels are left out. Its PAW file is pslibrary's, regenerated with an added f projector that was set by agreement with VASP.", "The gap in r²SCAN is usually too narrow, but the 4f levels that are left out, above all Pr's and Tb's, can really lie inside a wide gap, and make the real one narrower still.", "The ground state's values with spin–orbit coupling are our DFT code's without it, plus the changes that VASP finds in r²SCAN, since our DFT code can't add it with our PAW files that hold 4f electrons in the core."], "caution": "Some of these results are doubtful; see the notes after them.", "values": {"host_band_gap_eV": 5.64, "stable_charges": [0, -1], "further_charges_may_be_stable": true, "transition_levels": [{"charges": "0/-1", "above_valence_band_eV": 1.43, "below_conduction_band_eV": 4.21, "kind": "hole localised at the defect"}], "formation_energy_with_fermi_level_at_valence_band_top_eV": {"0": 2.95, "-1": 4.37}, "formation_energy_with_fermi_level_in_mid_gap_eV": 1.56, "growth_for_these_energies": {"favours_the_defect": "most", "chemical_potentials_from_elements_at_0_K_eV": {"Si": -7.71, "Sb": -4.17}, "in_equilibrium_with": ["O₂ gas at 1000 K and 1 bar", "solid Dy₂O₃ from the Materials Project", "solid Ba₂SiO₄ from the Materials Project"]}, "unpaired_electrons": {"0": 1, "-1": 0}, "capture_of_a_carrier": {"charge_before": 0, "captures": "electron", "zero_phonon_line_eV": 4.21, "relaxation_energy_eV": 1.22, "mean_phonon_energy_meV": 59, "huang_rhys_factor": 20.7, "classical_barrier_to_nonradiative_capture_eV": 1.85, "emission_peak_if_radiative_eV": 2.99, "emission_width_at_300_K_eV": 0.7}}, "structure": {"cell": {"a": 8.434}, "sites": [["Ba", "8c", 0.25, 0.25, 0.25], ["Dy", "4a", 0, 0, 0], ["Sb", "4b", 0.5, 0.5, 0.5], ["O", "24e", 0.2639, 0, 0]], "relaxed_in": "r²SCAN", "starting_structure": "a measured one from the Crystallography Open Database"}, "ground_state": {"method": "r²SCAN", "program": "our DFT code", "energy_above_hull_meV_per_atom": 0, "magnetic_order_without_4f_moments": "none"}, "notes_on_the_results": {"notes": ["Charges from +3 to −1 were calculated, in a supercell of 60 atoms whose images lie 10.3 Å apart. There, at one mean-value k-point, away from Γ, VASP relaxed 17 defect structures with PBEsol, and then, with r²SCAN, the best at each charge that the defect held. A relaxation stops, often at its first step in the second functional, once it is predicted to gain under 4 meV more in the first or 8 meV in the second, and that gain is counted. One that runs out of steps may have up to 50 meV left. The size correction (after Kumagai and Oba) uses a static permittivity of 22.", "Aligned by the mean electrostatic potential, HSE06's valence-band top lies 0.79 eV below r²SCAN's, and its conduction-band bottom 0.27 eV above r²SCAN's, whose gap is 4.58 eV with the supercell's settings. These values leave out spin–orbit coupling, which hardly changes the ground state's gap. The 4f electrons of Dy are held in the core, so any band edge, level or trapping that they would bring is left out. Unless it is said below, a deep level stays put while those edges move, so its depth changes by that edge's shift.", "The formation energies and levels are from single points in our DFT code with r²SCAN, at the same k-point, on the structures that VASP relaxed: the perfect cell's and the defect's at charges of +3, +2, +1, 0 and −1, and also as the trapped hole distorts it. The elements' energies are our DFT code's too, as the chemical potentials are. The structures, the spins, the orbitals that decide which states count and the relaxation that follows a capture are VASP's. So are r²SCAN's own gap and band edges above, and the energy by which the perfect crystal traps a carrier, which therefore compares only roughly with the energies here. Our DFT code holds the 4f electrons of Dy in the core too, with an f projector that was set by agreement with VASP.", "At the level (0/−1) the hole is localised on a pair of O that were 2.64 Å apart. Its energy is taken from the orbital that it empties, in the distorted cell with that orbital filled, since r²SCAN would spread it out, and moves with the valence-band top from r²SCAN to HSE06.", "At a charge of −1, it has 6 O at 1.87 Å, where Sb had 6 O at 1.99 Å. At a charge of +1, with two unpaired electrons and 86% of the atoms' spin on six O, it has 6 O at 1.82 Å, where Sb had 6 O at 1.99 Å. At a charge of +2, with one unpaired electron and 68% of the atoms' spin on two O, it has 6 O at 1.79 Å, where Sb had 6 O at 1.99 Å. At a charge of 0 the defect has the localised hole. It is shared by two O, which close from 2.64 to 2.34 Å and hold 42% of its orbital each.", "At a charge of 0 the defect can capture an electron from the conduction-band bottom, which frees 4.21 eV. The atoms then move, by 2.8 amu^½ Å in mass-weighted distance, and give 1.22 eV to phonons, so the emission peaks at 2.99 eV. Of that relaxation, 0.41 eV is the correction for the cell's size, mostly for the ions' polarisation beyond it. The motion and its forces are only those within the cell. By the forces that set off that motion, the phonons' mean energy is 59 meV, and so the Huang–Rhys factor is 21. That makes the band 0.63 eV wide at half its height in the cold, and 0.70 eV at 300 K. The two states' parabolas cross 1.8 eV up, which is the classical barrier to capture without light. Any error in HSE06's gap passes into these energies. Stiff modes rule the phonons' mean energy, so the Huang–Rhys factor is a lower bound. The electron is taken from its band's edge, though by this method it first traps itself in this crystal, by 0.63 eV, which would lower the zero-phonon line by as much. In our tests in GaN, this method's emission peaks were 0.15 to 0.9 eV too low.", "At a charge of +2 the last hole lies on the host, is repelled by the defect, and is bound by less than the valence-band top moves from r²SCAN to HSE06, so that charge isn't counted. At a charge of +1, but for the move of the valence-band top to HSE06's, holes are bound hardly more deeply than in the perfect crystal, if at all, and may lie on the host. So that charge isn't counted. By this method a hole also traps itself in the perfect crystal, by 0.37 eV, so no more than the rest of its depth binds it to the defect. Whether a charge more positive than 0 is stable isn't known, since that turns on an energy that this method can't give.", "These numbers aren't settled, and are only for information. With the Fermi level at the valence-band top, the formation energy came out at 2.58 eV at a charge of +3, 1.32 eV at +2 and 1.95 eV at +1. Counted from the valence-band top, the runs put the level (+2/+1) at 0.62 eV and the level (+1/0) at 1.00 eV.", "O₂ is taken as no richer than at 1000 K and 1 bar, and all else is at 0 K. With the Fermi level less than 1.26 eV below the conduction-band bottom its energy is below zero, so it would form until it had pushed the Fermi level back."]}, "run_times": {"this_property": ["Our DFT code, r²SCAN single point (10 atoms, 4×4×4 k-mesh): 7 s on 4 vCPUs (Intel Xeon Platinum 8488C).", "Our DFT code, HSE06 single point with band energies (10 atoms, 4×4×4 k-mesh, bands at 1 k-point): 17 s on 16 vCPUs (Intel Xeon).", "Our DFT code, r²SCAN single point with band energies (10 atoms, 5×5×5 k-mesh, bands at 4 k-points): 6 s on 4 vCPUs (Intel Xeon).", "Our DFT code, r²SCAN DFPT Γ-point phonons, permittivity and Born charges with their ground state (10 atoms, 4×4×4 k-mesh, 4×4×4 k-mesh for the field's response in a reduced basis, 8×8×8 k-mesh for the sum of the electric susceptibility): 5.1 min on 4 vCPUs (Intel Xeon 6975P-C).", "pydefect, finite-size charge corrections, 27 runs: 2 to 4 s each on 4 vCPUs (AMD EPYC), summing to 72 s.", "Our DFT code, r²SCAN single point, 7 runs (60 atoms, 1 k-point): from 4 s to 55 s (spin-polarised, charged cell) on 16 vCPUs (Intel Xeon), summing to 2.7 min.", "Our DFT code, r²SCAN single point with band energies (10 atoms, 5×5×5 k-mesh, bands at 16 k-points): 5 s on 16 vCPUs (Intel Xeon).", "Its runs, timed or not, include those on the perfect crystal, and any on an element, but not those behind its hull of competing phases."]}}